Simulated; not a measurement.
{"formula": "VSe2", "space_group": "P-3m1", "property": "the optical frequencies, with the atoms that move in each", "method": {"name": "lattice dynamics at Γ, starting from the crystal as relaxed in PBE0", "program": "our DFT code", "run_in": "PBE0", "as_run": ["Our DFT code calculated the vibrations at Γ by perturbation theory in PBE0, for the relaxed crystal, in its magnetic order. The force constants come from a coarser k-mesh than usual, on which soft polar vibrations come out too soft."], "in_general": "The harmonic frequencies at the zone centre of the primitive cell are calculated in the ground state's own method and magnetic order, for a metal or an insulator. They leave out the longitudinal shift, anharmonicity and the rest of the zone, so they can't show that a crystal is stable. Against 15 or more crystals' measurements, r²SCAN's and HSE06's highest frequency was typically 2 or 3% off, more if soft. Our DFT code gives the force constants, or VASP the forces on displaced atoms, from which our own scripts take them. The scripts impose the crystal's symmetry and the acoustic sum rule, and find the modes."}, "notes": ["Our DFT code calculated the vibrations at Γ by perturbation theory in PBE0, for the relaxed crystal, in its magnetic order. The force constants come from a coarser k-mesh than usual, on which soft polar vibrations come out too soft."], "structure": {"cell": {"a": 3.433, "c": 6.998}, "sites": [["V", "1a", 0, 0, 0], ["Se", "2d", "1/3", "2/3", 0.2153]], "relaxed_in": "PBE0", "starting_structure": "a calculated one from the Materials Project"}, "values": {"lowest_optical_vibration_at_Γ_in_cm⁻¹": 144, "highest_vibration_at_Γ_without_the_longitudinal_shift_in_cm⁻¹": 342}, "notes_on_the_results": {"notes": ["Optical vibrations at Γ in cm⁻¹, each with the element that has the largest share of its kinetic energy: 144 (×2, 100% Se), 168 (×2, 76% V), 210 (100% Se), 342 (76% V).", "Each element's frequency in cm⁻¹, if one of its atoms moved in every primitive cell, all in step, with the other atoms held, as a root mean square over sites and directions: V 209 and Se 146. That leaves out the forces between an atom and its own copies, the nearest 3.4 Å away, so an atom that moved alone could be far faster. The root mean square of all the frequencies at Γ, with the three acoustic ones as zero, is 170 cm⁻¹."]}, "run_times": {"this_calculation": ["Our DFT code, PBE0 DFPT Γ-point phonons with their ground state (3 atoms, 375 k-points, spin-polarised): 3.9 min on 32 vCPUs (AMD EPYC)."]}}